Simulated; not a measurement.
{"formula": "Zr4FeCoP2", "space_group": "Pm", "property": "plasma frequency and Fermi velocity", "method": {"name": "r²SCAN", "program": "The DFT code and BoltzTraP2 26.3.1", "known_error": "In our tests on 28 metals, its plasma frequencies missed the measured ones by 13% in the median and were mostly too high, most of all in the magnets Fe and FeSn, at 1.7 and 2.6 times the measured."}, "notes": ["BoltzTraP2 interpolated the bands from 574 irreducible k-points. The sums over the Fermi surface are at 300 K, without spin–orbit coupling. The plasma frequency is Drude's, unscreened. All electrons are taken to have one mean free path λ, which isn't calculated. Correlations that make electrons heavier are left out.", "These are the figures of the magnetic order that is given, and can change much with that order.", "The remaining notes are on the crystal's structure and ground state.", "r²SCAN puts the magnetic metals Cr, Fe and Co too low in energy beside many of their compounds, so one that has been made can seem unstable, most of all where that element is among its competing phases.", "r²SCAN can give a metal moments that are too large, or that the real one lacks, and can choose the wrong order."], "values": {"plasma_frequency_eV": 2.36, "rms_fermi_velocity_1e5_m_per_s": 2.62, "resistivity_times_mean_free_path_1e-16_ohm_m2": 24.9, "lowest_plasma_frequency_eV": 1.56, "highest_plasma_frequency_eV": 3.14, "resistivity_times_mean_free_path_along_best_axis_1e-16_ohm_m2": 15.2, "resistivity_times_mean_free_path_along_worst_axis_1e-16_ohm_m2": 55.1}, "structure": {"cell": {"a": 5.285, "b": 3.613, "c": 7.52, "beta": 109.96}, "sites": [["Zr", "1a", 0, 0, 0], ["Zr", "1a", 0.4789, 0, 0.4781], ["Zr", "1b", 0.0622, 0.5, 0.6336], ["Zr", "1b", 0.5552, 0.5, 0.1317], ["Fe", "1a", 0.4069, 0, 0.8459], ["Co", "1b", 0.1327, 0.5, 0.2718], ["P", "1a", 0.9162, 0, 0.3471], ["P", "1b", 0.6364, 0.5, 0.7712]], "relaxed_in": "r²SCAN", "starting_structure": "a calculated one from the Open Quantum Materials Database"}, "ground_state": {"method": "r²SCAN", "program": "dft", "energy_above_hull_meV_per_atom": 75, "magnetic_order": "antiferromagnetic"}, "notes_on_the_results": {"notes": ["The plasma frequency is 3.14 eV along b, 2.11 at 3° from the normal to the bc plane and 1.56 at 3° from c, with a root mean square of 2.36. On their own k-mesh, these sums have 0.52 states per eV and atom at the Fermi level.", "The resistivity times λ is 15.2 × 10⁻¹⁶ Ω m² along b, 27.3 at 10° from a and 55.1 at 10° from the normal to the ab plane, with a harmonic mean of 24.9."]}, "run_times": {"this_property": ["r²SCAN single point with band energies, 6 runs (16 atoms, 336 k-points, spin-polarised): from 63 s (bands at 83 k-points) to 2.1 min (bands at 320 k-points) on 16 vCPUs (AMD EPYC), summing to 9.3 min.", "BoltzTraP2, band interpolation and Boltzmann transport, 3 runs (16 atoms, 20 bands): from 4 s (83 irreducible k-points) to 4 s (574 irreducible k-points) on 4 vCPUs (Intel Xeon), summing to 12 s.", "Together these used 2.5 vCPU-hours."]}}